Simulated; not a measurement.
{"formula": "EuMn4Al8", "space_group": "I4/mmm", "property": "orbital make-up of the electronic states", "method": {"name": "r²SCAN, with Löwdin's projections of the states", "program": "our DFT code", "known_error": "In our tests on 61 crystals, our DFT code and VASP agreed within 0.05 eV on a centre and 1 point on a share nine times in ten, but another choice of orbitals often changes a share by 10 to 60% of itself, and typically moves a centre by 0.1 eV, or by 0.3 for an early metal's d and 0.7 for a metal's p."}, "notes": ["Our DFT code projects the states on free atoms' orbitals, made orthogonal by Löwdin's method, and our own script averages over energy, so counts and shares are approximate.", "A shell's centre is the mean energy of the middle 80% of its filled states, over all its element's atoms, and its marks are the means around their 10% and 90% points. Its count includes its share of the bonds, so a formally empty shell has one too.", "Energies are from the Fermi level, and states are counted down to −12 eV, or −17 for Eu 5d and Al 3p. A shell may have gaps between its marks, so its centre is a mean and needn't be a level. Weight in a distant band can pull a mark far out, and the centre too.", "Densities of states are of both spins, and are converged to about 5%, except beside narrow peaks and in dips. Those at the Fermi level are averaged over about 0.1 eV, so beside a steep edge they take in its tail.", "The rest of the states lies in shells that aren't named, such as most elements' outer s, or in no orbital, as between the atoms. Most metals' empty p shells aren't projected on, so their neighbours' counts and shares take in part of that weight.", "The d shell of Eu is wide enough to take in part of the neighbours' states, so its weight in the filled states and at the Fermi level can be too high.", "These states are calculated without spin–orbit coupling, which would split Eu 4f.", "The remaining notes are on the crystal's structure and ground state.", "r²SCAN puts Eu's filled 4f levels too high, which narrows the gap of a compound of divalent Eu or closes it, and its volume can be 5% too small. It also binds trivalent Eu too weakly, by about 0.6 eV for each Eu atom beyond its usual error, in our test against measurement.", "r²SCAN can give a metal moments that are too large, or that the real one lacks, and can choose the wrong order."], "caution": "The crystal's structure or ground state is in some doubt; see the notes after the results.", "structure": {"cell": {"a": 8.912, "c": 5.228}, "sites": [["Eu", "2a", 0, 0, 0], ["Mn", "8f", 0.25, 0.25, 0.25], ["Al", "8i", 0.3437, 0, 0], ["Al", "8j", 0.272, 0.5, 0]], "relaxed_in": "r²SCAN", "starting_structure": "a calculated one from the Open Quantum Materials Database"}, "values": {"filled_shells": {"Eu 5d": {"electrons_per_atom": 2.4, "centre_eV": -2.59, "lower_mark_eV": -6.6, "upper_mark_eV": -0.4}, "Eu 4f": {"electrons_per_atom": 6.7, "centre_eV": -0.46, "lower_mark_eV": -0.7, "upper_mark_eV": -0.3}, "Mn 3d": {"electrons_per_atom": 5.8, "centre_eV": -2.37, "lower_mark_eV": -4.1, "upper_mark_eV": -0.7}, "Al 3p": {"electrons_per_atom": 2.2, "centre_eV": -3.46, "lower_mark_eV": -7.5, "upper_mark_eV": -0.8}}, "states_at_the_fermi_level_per_eV_per_atom": 0.5, "mean_states_per_eV_per_atom_in_ranges_from_the_fermi_level": {"−1.5 to 0 eV": 0.92, "−0.3 to 0 eV": 0.73, "0 to 0.3 eV": 0.56, "0 to 1.5 eV": 0.5}, "shares_at_the_fermi_level_percent": {"Mn 3d": 46, "Al 3p": 24, "Eu 4f": 15, "Eu 5d": 6, "the rest": 9}, "states_at_the_fermi_level_per_eV_per_atom_of_its_element": {"Eu 5d": 0.36, "Eu 4f": 0.97, "Mn 3d": 0.75, "Al 3p": 0.19}}, "ground_state": {"method": "r²SCAN", "program": "our DFT code", "energy_above_hull_meV_per_atom": 12, "magnetic_order": "ferrimagnetic", "kind_of_order_is_decided_in_this_method": false}, "notes_on_the_results": {"notes": ["Within 1.5 eV of the Fermi level the density of states, per eV and atom and averaged over about 0.1 eV, is highest (2.02) at −0.50 eV. It stays above half of that from −0.62 to −0.23 eV. Within 1.5 eV of the Fermi level it is lowest (0.41) at +1.40 eV.", "The remaining notes are on the crystal's structure and ground state.", "The magnetic order is undecided, since the lowest states are too close to rank with confidence.", "A non-collinear magnetic order, of which none was calculated, is likely to be lower."]}, "run_times": {"this_property": ["Our DFT code, r²SCAN single point with density of states (13 atoms, 8×8×8 k-mesh, 15×15×15 k-mesh for the density of states, spin-polarised): 71 s on 16 vCPUs (AMD EPYC)."]}}